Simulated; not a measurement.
{"conductor": "RhAl (CsCl type)", "boundary": "Σ17 (223)[1-10] symmetric tilt boundary", "disorientation_deg": 61.9, "series": ["The resistance of grain boundaries in RhAl (CsCl type): symmetric tilt about [1-10]", "The resistance of the Σ17 (223)[1-10] symmetric tilt boundary in cubic conductors"], "method": "Landauer transmission at zero bias between two semi-infinite perfect crystals, from plane-wave PAW DFT in our DFT code, in r²SCAN, PBEsol and LAK (the meta-GGA of Lebeda, Aschebrock and Kümmel), all on one structure. The junction's potential comes from a slab of 135 atoms, with about 15 Å or more of each crystal, k-points that span 38 Å or more, a Gaussian smearing of 0.1 eV and no search for lower electronic states. The program then solved that slab again with Fermi–Dirac occupations at 300 K, on k-points that it chose for an error of 1% in the resistance (111 inequivalent ones in r²SCAN, where the table of runs counts the first run's). Each crystal's potential comes from a bulk run of its own. The plane waves fade out smoothly around 450 eV in r²SCAN, 360 eV in PBEsol and 570 eV in LAK. The conductance per area, G, is averaged over the electrons' energies at 300 K, with the atoms at rest, and is summed over 909 inequivalent k-points in r²SCAN, which the program refined. With G₁ and G₂ the perfect crystals' ballistic conductances, the specific resistance is 1/G − (1/G₁ + 1/G₂)/2, a formula that takes the arriving electrons' directions to be randomised. 1 fΩ m² is 10⁻¹⁵ Ω m².", "structure_found_by": "The clean boundary is flat, ordered and at 0 K. 421 trials on interatomic potentials, ranked by the learned potential PET-MAD, proposed its forms, at the crystal's own composition. r²SCAN relaxed the best in a periodic bicrystal, whose boundaries are about 13 Å apart, and this is the lowest that ended soundly, or the simplest that ties with it. It was then set between two perfect crystals at r²SCAN's lattice, which were held at the offset of that bicrystal's grains, and r²SCAN relaxed the 19 Å between them again, in a slab with about 7 Å or more of each.", "tests": "On 15 ordered grain boundaries in 11 conductors, 25 Å of each crystal in the slab changed the resistance by at most 0.5%. Relaxing a region about 10 Å thicker around each of those boundaries changed its resistance by at most 2%. As a second code, SIESTA with TBtrans repeated 200 of our smaller ordered boundaries in PBEsol, on the same structures and by the same formula. Of those, 95 had a guest, and 183 were drawn at random. It gave no result on 2 more. Our DFT code's whole resistance differed from SIESTA's by a median 1.3%, and by at most 20%.", "lab_check": "We found no usable measurement of the resistance of a boundary or fault in such a compound. On elemental metals' clean boundaries this method missed its lab check, as in earlier studies, since real polycrystals resisted up to several times as much.", "results": {"r²SCAN": {"specific_resistance_fOhm_m2": 3.09, "conductance_per_fOhm_m2": 0.1831, "perfect_crystal's_ballistic_conductance_per_fOhm_m2": 0.422, "percent_of_channels_reflected": 56.7, "program's_estimate_of_the_k_sum's_error_in_the_conductance_percent": 0.6}, "PBEsol": {"specific_resistance_fOhm_m2": 2.95, "conductance_per_fOhm_m2": 0.19, "perfect_crystal's_ballistic_conductance_per_fOhm_m2": 0.432, "percent_of_channels_reflected": 56.0, "program's_estimate_of_the_k_sum's_error_in_the_conductance_percent": 0.6}, "LAK": {"specific_resistance_fOhm_m2": 3.34, "conductance_per_fOhm_m2": 0.1726, "perfect_crystal's_ballistic_conductance_per_fOhm_m2": 0.408, "percent_of_channels_reflected": 57.7, "program's_estimate_of_the_k_sum's_error_in_the_conductance_percent": 0.7}}, "range_across_methods_as_percent_of_their_mean": 12.6, "resistivity_that_one_such_boundary_across_a_line_every_10_nm_would_add_uOhm_cm": {"r²SCAN": 30.9, "PBEsol": 29.5, "LAK": 33.4}, "copper_calculated_likewise": {"boundary": "Σ5 (210)[001] symmetric tilt boundary", "specific_resistance_fOhm_m2": {"r²SCAN": 0.142, "PBEsol": 0.14, "LAK": 0.146}, "this_boundary's_over_that": {"r²SCAN": 22, "PBEsol": 21, "LAK": 23}}, "the_boundary": {"about": "In r²SCAN, for the clean boundary in the periodic bicrystal. A bond joins unlike atoms within 3.22 Å. An atom is disturbed if its neighbours lie, as a root mean square, over a tenth of the shortest bond from their places in either grain.", "lattice_constants_A": [2.979, 2.979, 2.979], "energy_J_m2": 1.619, "excess_volume_A3_per_A2": 0.38, "repeat's_area_A2": 36.6, "the_boundary's_plane_is": "a mirror", "disturbed_atoms_per_nm2": 30.1, "net_bonds_missing_per_nm2": 10.9, "shortest_distances_A": {"bicrystal": {"Al–Al": 2.41, "Al–Rh": 2.41, "Rh–Rh": 2.74}, "bulk": {"Al–Al": 2.98, "Al–Rh": 2.58, "Rh–Rh": 2.98}}}, "its_electrons": {"method": "r²SCAN", "percent_reflected_at_0.15_eV_below_the_Fermi_level_at_it_and_0.15_eV_above": [55, 56, 55]}, "structure": {"repeat_in_the_plane_A": [[4.2123, 0.0, 0.0], [-2.1061, 8.6839, 0.0]], "lower_crystal": {"fills_the_heights_below_A": 3.26, "vectors_A": [[4.2123, 0.0, 0.0], [2.1061, 8.6839, 0.0], [-2.1061, -3.5757, 0.7224]], "atoms_A": [["Rh", -1.053, 4.342, 6.33], ["Al", -1.053, 4.853, 8.858]]}, "atoms_between_A": [["Rh", 3.159, 1.276, 3.442], ["Al", 3.159, 3.823, 3.801], ["Rh", -1.053, 6.375, 4.158], ["Al", 1.053, 0.257, 4.52], ["Rh", 1.053, 2.805, 4.887], ["Al", 1.053, 5.345, 5.238], ["Rh", 1.053, 7.916, 5.593], ["Al", 3.159, 1.787, 5.986], ["Rh", -1.053, 4.32, 6.335], ["Al", -1.053, 6.877, 6.648], ["Rh", 1.053, 0.772, 7.037], ["Al", 1.053, 3.303, 7.462], ["Rh", 1.053, 5.847, 7.739], ["Al", 1.053, 8.437, 8.129], ["Rh", 3.159, 2.29, 8.525], ["Al", -1.053, 4.8, 8.879], ["Rh", -1.053, 7.385, 9.092], ["Al", 1.053, 1.286, 9.661], ["Rh", 1.053, 3.747, 10.035], ["Al", 1.053, 6.325, 10.241], ["Rh", 3.159, 0.265, 10.605], ["Al", 3.159, 2.725, 11.221], ["Rh", -1.053, 5.318, 11.287], ["Al", -1.053, 7.876, 11.454], ["Al", 1.053, 4.365, 12.66], ["Rh", 1.053, 6.914, 12.66], ["Rh", 1.053, 1.677, 12.66], ["Al", -1.053, 7.876, 13.866], ["Rh", -1.053, 5.318, 14.033], ["Al", 3.159, 2.725, 14.099], ["Rh", 3.159, 0.265, 14.715], ["Al", 1.053, 6.325, 15.079], ["Rh", 1.053, 3.747, 15.285], ["Al", 1.053, 1.286, 15.659], ["Rh", -1.053, 7.385, 16.228], ["Al", -1.053, 4.8, 16.441], ["Rh", 3.159, 2.29, 16.795], ["Al", 1.053, 8.437, 17.191], ["Rh", 1.053, 5.847, 17.581], ["Al", 1.053, 3.303, 17.858], ["Rh", 1.053, 0.772, 18.283], ["Al", -1.053, 6.877, 18.672], ["Rh", -1.053, 4.32, 18.985], ["Al", 3.159, 1.787, 19.334], ["Rh", 1.053, 7.916, 19.727], ["Al", 1.053, 5.345, 20.081], ["Rh", 1.053, 2.805, 20.433], ["Al", 1.053, 0.257, 20.8], ["Rh", -1.053, 6.375, 21.162], ["Al", 3.159, 3.823, 21.519], ["Rh", 3.159, 1.276, 21.878]], "upper_crystal": {"fills_the_heights_above_A": 22.06, "vectors_A": [[-4.2123, 0.0, 0.0], [-2.1061, -8.6839, 0.0], [2.1061, 3.5757, 0.7224]], "atoms_A": [["Rh", -1.053, 4.342, 18.99], ["Al", -1.053, 3.831, 21.518]]}}, "run_times": ["r²SCAN relaxation between two leads, in our DFT code (89 atoms): 9 s on one H200.", "r²SCAN transmission in our DFT code (135 atoms): 207 s on one H200.", "PBEsol transmission in our DFT code (135 atoms): 168 s on one H200.", "LAK transmission in our DFT code (135 atoms): 291 s on one H200."]}